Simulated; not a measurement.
{"formula": "NiTeO4", "space_group": "Imma", "property": "Bader charges", "method": {"name": "r²SCAN+U+rVV10 (U = 2.4 eV on Ni), with Bader's analysis of the density", "program": "our DFT code", "known_error": "In our tests on over 100 crystals, our DFT code's and VASP's mean charges of an element differed by 0.01 e in the median, and by about 0.3 e at most, in perchlorates, where our DFT code's match a calculation with all the electrons."}, "notes": ["Sites are numbered by element in the order of the structure's list, and are given only where an element's atoms differ by 0.05 e or more.", "A Bader charge is not an oxidation state: in a salt it's usually smaller, and in an alloy it also counts how the atoms share the space.", "Our own script averages the atoms' charges, and gives any maximum of the density on a bond between two like atoms of a non-metal or metalloid to those atoms.", "The values leave out spin–orbit coupling.", "The remaining notes are on the crystal's structure and ground state.", "In our tests on oxides of divalent Mn or Ni, the gap in r²SCAN with a U was mostly too narrow, by up to 1.8 eV.", "r²SCAN+U+rVV10 can choose the wrong magnetic order, or give one to a crystal that really has none."], "caution": "The crystal's structure or ground state is in some doubt; see the notes after the results.", "values": {"mean_charges_e": {"Ni": 1.4, "Te": 3.39, "O": -1.2}, "charges_of_unlike_sites_e": {"O1": -1.16, "O2": -1.21, "O3": -1.21}, "mean_basin_volumes_Å3": {"Ni": 10.3, "Te": 9.0, "O": 13.6}}, "structure": {"cell": {"a": 3.039, "b": 6.268, "c": 16.761}, "sites": [["Ni", "4e", 0, 0.25, 0.0918], ["Te", "4e", 0, 0.25, 0.6075], ["O", "4e", 0, 0.25, 0.8195], ["O", "4e", 0, 0.25, 0.9713], ["O", "8h", 0, 0.0494, 0.3945]], "relaxed_in": "r²SCAN+U+rVV10 (U = 2.4 eV on Ni)", "starting_structure": "a calculated one from the Open Quantum Materials Database"}, "ground_state": {"method": "r²SCAN+U+rVV10", "program": "our DFT code", "energy_above_hull_meV_per_atom": 119, "magnetic_order": "antiferromagnetic"}, "notes_on_the_results": {"notes": ["The basins leave out 8% of the cell, where the density is under 0.001 electrons per bohr³.", "The remaining notes are on the crystal's structure and ground state.", "The crystal lies 119 meV per atom above another structure of this formula, one from the Materials Project in space group P2_1/c."]}, "run_times": {"this_property": ["Our DFT code, r²SCAN+U+rVV10 single point with Bader charges (24 atoms, 120 k-points, spin-polarised): 67 s on 16 vCPUs (Intel Xeon)."]}}